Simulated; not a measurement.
{"formula": "BiCu2InSe4", "space_group": "I-42m", "property": "dielectric response", "method": {"name": "r²SCAN perturbation theory for the field, and r²SCAN+rVV10 finite displacements for the vibrations, at 0 K", "program": "dft", "known_error": "In our tests of r²SCAN on salts of Pb or Bi, without spin–orbit coupling, the static permittivity was typically 17% from the measured one and up to 68% (12 crystals), and the electronic permittivity was typically 26% too low where it was over 10 (6 crystals)."}, "notes": ["Our six compounds of Cu had electronic permittivities 15 to 38% too high.", "The indices and the reflectance, at normal incidence, hold well below the gap and above the vibrations, and the polarisability is by Clausius and Mossotti's relation. A single permittivity is a mean over directions, and the single index and the reflectance follow from the mean electronic permittivity. The principal indices are listed lowest first, and the birefringence is their spread.", "Tensors have x along a and y in the plane of a and b, and a Born tensor is that of the atom at its site's listed position, with a row for each direction of the field.", "The listed frequencies are harmonic, at Γ and transverse, with each degenerate set given once. Stability away from Γ wasn't calculated.", "The remaining notes are on the crystal's structure and ground state.", "r²SCAN+rVV10 puts Cu's and Ag's filled d levels too high, so such a compound's gap is typically 0.6 to 1.1 eV too narrow, and can close.", "With spin–orbit coupling a gap in r²SCAN+rVV10 is usually too narrow, so it needn't be nearer the real one than the gap without."], "caution": "Some of these results are doubtful; see the notes after them.", "structure": {"cell": {"a": 5.967, "c": 11.597}, "sites": [["Bi", "2a", 0, 0, 0], ["Cu", "4d", 0, 0.5, 0.25], ["In", "2b", 0, 0, 0.5], ["Se", "8i", 0.233, 0.233, 0.3522]], "relaxed_in": "r²SCAN+rVV10", "starting_structure": "a calculated one from the Alexandria database"}, "values": {"static_permittivity": 15.5, "electronic_permittivity": 10.6, "ionic_permittivity": 4.88, "refractive_index": 3.25, "principal_refractive_indices": [3.236, 3.236, 3.29], "birefringence": 0.054, "reflectance_below_the_gap": 0.281, "electronic_polarisability_Å3_per_formula_unit": 37.5, "static_permittivity_tensor": [[16.5, 0, 0], [0, 16.5, 0], [0, 0, 13.4]], "electronic_permittivity_tensor": [[10.5, 0, 0], [0, 10.5, 0], [0, 0, 10.8]], "born_charges_e": [{"site": "Bi", "mean": 2.79, "tensor": [[2.69, 0, 0], [0, 2.69, 0], [0, 0, 2.99]]}, {"site": "Cu", "mean": 0.93, "tensor": [[0.95, 0, 0], [0, 0.95, 0], [0, 0, 0.88]]}, {"site": "In", "mean": 2.78, "tensor": [[3.08, 0, 0], [0, 3.08, 0], [0, 0, 2.19]]}, {"site": "Se", "mean": -1.86, "tensor": [[-1.92, -1.17, -0.42], [-1.17, -1.92, -0.42], [-0.46, -0.46, -1.74]]}], "infrared_active_frequencies_cm-1": [31, 52, 69, 122, 135, 149, 162, 179, 201, 207], "permittivity_that_each_adds": [1.13, 0.02, 0.51, 0.16, 0.32, 1.38, 0.53, 0.31, 0.38, 0.14], "other_optical_frequencies_cm-1": [46, 166, 169, 175, 179], "highest_polar_longitudinal_frequency_cm-1": 213}, "ground_state": {"method": "r²SCAN+rVV10", "program": "dft", "energy_above_hull_meV_per_atom": 90, "magnetic_order": "none"}, "notes_on_the_results": {"notes": ["The least direct gap is only 1.09 eV in r²SCAN+rVV10, whose gaps are usually too narrow, and spin–orbit coupling is left out, so the electronic permittivity and the figures that follow from it may be far off.", "Of the 4.88 that the ions add to the mean permittivity, 1.38 comes from the vibration at 149 cm⁻¹ (kinetic energy 51% Se, 31% Cu and 14% Bi), 1.13 from that at 31 cm⁻¹ (41% Se, 31% Cu and 27% Bi) and 0.53 from that at 162 cm⁻¹ (69% Se and 28% Bi). The polar vibrations' mean frequency, weighted by what each adds and taken over inverse squares, is 59 cm⁻¹.", "The lowest optical vibration's kinetic energy is 41% Se, 31% Cu and 27% Bi, and the highest one's 53% Se and 46% In.", "In this method a strain lowers the structure's energy, so it is mechanically unstable, and these values are for it undistorted."]}, "run_times": {"this_property": ["r²SCAN+rVV10 finite-difference Γ-point phonons with their ground state (8 atoms, 147 k-points): 88 s on 16 vCPUs (Intel Xeon).", "r²SCAN DFPT permittivity and Born charges with their ground state (8 atoms, 147 k-points, further k-points of its own for the field's response): 28 s on 16 vCPUs (AMD EPYC).", "Together these used 31 vCPU-minutes."]}}